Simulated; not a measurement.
{"material": "KTaO₃/Sr₀.₅Pb₀.₅Hf₀.₇₅Ge₀.₂₅O₃ on KTaO₃(001)", "family": "junctions of perovskite oxides", "design": {"substrate": "KTaO3", "face": "001", "first": "KTaO3", "second": "Sr0.5Pb0.5Hf0.75Ge0.25O3"}, "junction": "KTaO₃/Sr₀.₅Pb₀.₅Hf₀.₇₅Ge₀.₂₅O₃ on KTaO₃(001)", "structure": "perovskite", "substrate": "KTaO₃", "face": "(001)", "method": {"program": "dft", "version": "0.2.0 for most permittivities and relaxations of superlattices", "settings": "PAW at 520 eV. Each layer is relaxed in r²SCAN as a strained bulk crystal. Its band edges are those of a dielectric-dependent hybrid, which is PBE0 with its share of exact exchange set once to the inverse of the layer's electronic permittivity in r²SCAN. r²SCAN adds the shifts from a finer k-mesh and from spin–orbit coupling. The potentials at the atoms of an r²SCAN superlattice line up the two layers, whose middles are held while the interfaces relax, and the barriers are the mean of its two interfaces'."}, "check_against_measurements": {"summary": "The barrier for holes was compared with five measured junctions (Schafranek et al., 2011; Treske et al., 2015; Baniecki et al., 2017; Kim et al., 2019; Hoffmann et al., 2026), which are too few for a verdict. Two of the five are photoemission values that their authors think 0.3 and 0.4 eV too small, and two more junctions were left out since laboratories disagree. Its mean error was 0.58 eV in a value, more than the measured values' mean size of 0.34 eV, and 0.43 eV in a change between two junctions, which beats predicting no change (0.73 eV) only through one of the five. Two barriers calculated as 1.1 eV were measured as 0.16 and 0.30 eV, and one calculated as −0.54 eV as 0.15 eV. HSE06, which hadn't been chosen beforehand, did better on the same five, with 0.37 eV in a value and 0.16 eV in a change. The barrier for electrons did worse than predicting no change, with a mean error of 1.2 eV on six junctions, whose values were derived from valence offsets and gaps, or from tunnelling fits that their authors call underestimates (Kim et al., 2017 and 2019; Cho et al., 2021). Alloys and the gaps are unchecked.", "properties": {"barrier for holes": {"bar": "missed, with too few cases, an error in a change of 0.43 eV, against a bar of 0.35 and 0.73 for predicting no change, and an error in a value of 0.58 eV, against a bar of 0.17", "least_change_taken_as_resolved": "0.75 eV"}}, "failed": {"barrier for electrons": "an error in a change of 0.83 eV, against a bar of 0.13 and 0.27 for predicting no change"}}, "warnings": "An alloy is one small ordered cell, the interfaces are undoped, and the atoms don't vibrate. Whether a layer could be grown, or would relax its strain, separate or take another structure, is untested. Each bulk layer keeps a centre of inversion, so a ferroelectric is calculated unpolarised. The superlattice's free planes can polarise. In five junctions with a titanate, barring their moves in the plane changed the r²SCAN line-up by up to 0.05 eV. Relaxed in the DFT code's r²SCAN, eleven alloys' lattice constants lay from 0.1% below to 0.8% above the interpolated ones, so an alloy's strains can be out by that much. Two B cations in equal amounts are in rock-salt order, whose gap may be far from a random alloy's. The layers share an AO plane at one interface and a BO₂ plane at the other, and the barriers are the mean of the two. Those planes leave no charge even where the cations' valences differ, so any electron gas is left out.", "definitions": "The barrier for electrons is the second layer's conduction edge less the first's, and that for holes is the first's valence edge less the second's. Of the four methods, the last is the result, and the only one that the check against measurements speaks of. The substrate only sets the lattice in the plane. Strain is positive under tension, against a lattice that in an alloy is interpolated linearly between calculated ones.", "barriers_from_the_first_layer_into_the_second_eV": {"r²SCAN": {"electrons": 1.902, "holes": -0.764}, "HSE06": {"electrons": 1.792, "holes": -0.993}, "dielectric-dependent hybrid": {"electrons": 1.785, "holes": -0.959}, "that hybrid with spin–orbit coupling": {"electrons": 1.354, "holes": -0.965}}, "calculated_alignment": "staggered (type II)", "layers": [{"material": "KTaO₃", "is_an_ordered_model_of_an_alloy": false, "strains_along_the_cell_vectors_in_the_plane_percent": [0.0, 0.0], "principal_strains_in_the_plane_percent": [0.0, 0.0], "strain_along_the_growth_percent": -0.0, "mean_bonds_A": {"Ta–O": 1.995}, "mean_B_O_B_angles_degrees": {"in the plane": 180.0, "across the plane": 180.0}, "electronic_permittivity_r2scan": 4.91, "share_of_exact_exchange": 0.204, "orbitals_of_the_edges_r2scan": {"valence": {"O 2p": 1.0}, "conduction": {"Ta 5d": 1.0}}, "gap_eV": {"r²SCAN": 2.626, "HSE06": 3.579, "dielectric-dependent hybrid": 3.922, "that hybrid with spin–orbit coupling": 3.775}, "structure_before_relaxing_A": {"symbols": ["O", "O", "O", "O", "O", "O", "O", "O", "O", "O", "O", "O", "Ta", "Ta", "Ta", "Ta", "K", "K", "K", "K"], "cell": [[5.643, 0.0, 0.0], [0.0, 5.643, 0.0], [0.0, 0.0, 7.98]], "positions": [[1.269675, 1.551825, -0.19951], [4.091175, 1.269675, 0.19951], [1.551825, 4.373325, -0.19951], [4.373325, 4.091175, 0.19951], [0.282136, 0.0, 1.995], [2.539364, 2.8215, 1.995], [1.269675, 1.551825, 4.18951], [4.091175, 1.269675, 3.79049], [1.551825, 4.373325, 4.18951], [4.373325, 4.091175, 3.79049], [-0.282136, 0.0, 5.985], [3.103636, 2.8215, 5.985], [0.0, 0.0, 0.0], [2.8215, 2.8215, 0.0], [0.0, 0.0, 3.99], [2.8215, 2.8215, 3.99], [2.8215, 0.0, 1.995], [0.0, 2.8215, 1.995], [2.8215, 0.0, 5.985], [0.0, 2.8215, 5.985]]}, "structure_after_relaxing_A": {"symbols": ["O", "O", "O", "O", "O", "O", "O", "O", "O", "O", "O", "O", "Ta", "Ta", "Ta", "Ta", "K", "K", "K", "K"], "cell": [[5.643, 0.0, 0.0], [0.0, 5.643, 0.0], [0.0, 0.0, 7.979833]], "positions": [[1.410542, 1.410984, 7.979311], [4.232042, 1.410516, 0.000522], [1.410958, 4.232484, 7.979311], [4.232458, 4.232016, 0.000522], [0.000791, -5.2e-05, 1.994958], [2.820709, 2.821448, 1.994958], [1.410542, 1.410984, 3.990439], [4.232042, 1.410516, 3.989395], [1.410958, 4.232484, 3.990439], [4.232458, 4.232016, 3.989395], [5.642209, 5.2e-05, 5.984875], [2.822291, 2.821552, 5.984875], [0.0, -0.0, 0.0], [2.8215, 2.8215, 0.0], [0.0, -0.0, 3.989917], [2.8215, 2.8215, 3.989917], [2.821659, -0.000217, 1.994958], [-0.000159, 2.821283, 1.994958], [2.821341, 0.000217, 5.984875], [0.000159, 2.821717, 5.984875]]}}, {"material": "Sr₀.₅Pb₀.₅Hf₀.₇₅Ge₀.₂₅O₃", "is_an_ordered_model_of_an_alloy": true, "strains_along_the_cell_vectors_in_the_plane_percent": [-0.98, -0.98], "principal_strains_in_the_plane_percent": [-0.98, -0.98], "strain_along_the_growth_percent": 1.48, "mean_bonds_A": {"Hf–O": 2.071, "Ge–O": 1.93}, "mean_B_O_B_angles_degrees": {"in the plane": 162.5, "across the plane": 170.0}, "electronic_permittivity_r2scan": 4.88, "share_of_exact_exchange": 0.205, "orbitals_of_the_edges_r2scan": {"valence": {"O 2p": 0.759, "Pb 6s": 0.233}, "conduction": {"O 2s": 0.118, "O 2p": 0.115, "Hf 5s": 0.007, "Hf 6s": 0.011, "Hf 5d": 0.072, "Ge 4p": 0.008, "Sr 5s": 0.052, "Pb 6p": 0.612}}, "gap_eV": {"r²SCAN": 3.765, "HSE06": 4.379, "dielectric-dependent hybrid": 4.748, "that hybrid with spin–orbit coupling": 4.164}, "structure_before_relaxing_A": {"symbols": ["O", "O", "O", "O", "O", "O", "O", "O", "O", "O", "O", "O", "Hf", "Hf", "Hf", "Ge", "Sr", "Pb", "Sr", "Pb"], "cell": [[5.643, 0.0, 0.0], [0.0, 5.643, 0.0], [0.0, 0.0, 8.106891]], "positions": [[1.269675, 1.551825, -0.202687], [4.091175, 1.269675, 0.202687], [1.551825, 4.373325, -0.202687], [4.373325, 4.091175, 0.202687], [0.282129, 0.0, 2.026723], [2.539371, 2.8215, 2.026723], [1.269675, 1.551825, 4.256133], [4.091175, 1.269675, 3.850758], [1.551825, 4.373325, 4.256133], [4.373325, 4.091175, 3.850758], [-0.282129, 0.0, 6.080168], [3.103629, 2.8215, 6.080168], [0.0, 0.0, 0.0], [2.8215, 2.8215, 0.0], [0.0, 0.0, 4.053445], [2.8215, 2.8215, 4.053445], [2.8215, 0.0, 2.026723], [0.0, 2.8215, 2.026723], [2.8215, 0.0, 6.080168], [0.0, 2.8215, 6.080168]]}, "structure_after_relaxing_A": {"symbols": ["O", "O", "O", "O", "O", "O", "O", "O", "O", "O", "O", "O", "Hf", "Hf", "Hf", "Ge", "Sr", "Pb", "Sr", "Pb"], "cell": [[5.643, 0.0, 0.0], [0.0, 5.643, 0.0], [-0.029499, -0.015488, 8.177991]], "positions": [[1.045809, 1.735246, 8.12547], [3.882859, 1.067252, 0.127981], [1.730643, 4.56026, 8.05001], [4.567692, 3.892266, 0.052521], [0.153181, -0.073269, 2.052933], [2.644662, 2.886306, 2.130352], [1.524802, 1.399396, 4.143495], [4.170014, 1.47996, 3.949064], [1.443487, 4.147552, 4.228927], [4.088699, 4.228116, 4.034496], [5.46032, 0.057781, 6.125058], [2.968839, 2.741206, 6.047639], [-0.0, 0.0, 0.0], [2.8215, 2.8215, -0.0], [-0.014749, -0.007744, 4.088996], [2.806751, 2.813756, 4.088996], [2.798466, -0.024794, 2.14367], [0.059896, 2.824611, 2.095369], [2.815035, 0.009306, 6.034321], [-0.089395, 2.802901, 6.082622]]}}], "superlattice": {"thicknesses_A": {"KTaO₃": 21.9, "Sr₀.₅Pb₀.₅Hf₀.₇₅Ge₀.₂₅O₃": 26.6}, "atoms_held": [1, 3, 6, 8, 11, 14, 17, 20, 23, 26, 29, 31, 34, 36, 39, 42, 45, 48, 51, 53, 56, 59, 63, 66, 70, 73, 76, 79, 82, 85, 89, 92, 95, 98, 102, 105, 108, 111, 115, 118], "structure_before_relaxing_A": {"symbols": ["O", "O", "O", "O", "O", "O", "O", "O", "O", "O", "O", "O", "O", "O", "O", "O", "O", "O", "O", "O", "O", "O", "O", "O", "O", "O", "O", "O", "O", "O", "O", "O", "O", "Ta", "Ta", "Ta", "Ta", "Ta", "Ta", "Ta", "Ta", "Ta", "Ta", "Ta", "K", "K", "K", "K", "K", "K", "K", "K", "K", "K", "K", "O", "O", "O", "O", "O", "O", "O", "O", "O", "O", "O", "O", "O", "O", "O", "O", "O", "O", "O", "O", "O", "O", "O", "O", "O", "O", "O", "O", "O", "O", "O", "O", "O", "O", "O", "O", "O", "O", "O", "Hf", "Hf", "Hf", "Hf", "Hf", "Hf", "Hf", "Hf", "Hf", "Hf", "Ge", "Ge", "Ge", "Sr", "Sr", "Sr", "Pb", "Pb", "Pb", "Sr", "Sr", "Sr", "Sr", "Pb", "Pb", "Pb"], "cell": [[5.643, 0.0, 0.0], [0.0, 5.643, 0.0], [-0.095872, -0.050336, 48.523012]], "positions": [[1.31467, 1.360648, 48.522489], [1.410542, 1.410984, 7.979311], [1.410542, 1.410984, 15.959144], [4.232042, 1.410516, 7.980355], [4.232042, 1.410516, 15.960188], [1.315086, 4.182148, 48.522489], [1.410958, 4.232484, 7.979311], [1.410958, 4.232484, 15.959144], [4.232458, 4.232016, 7.980355], [4.232458, 4.232016, 15.960188], [0.000791, -5.2e-05, 1.994958], [0.000791, -5.2e-05, 9.974791], [0.000791, -5.2e-05, 17.954624], [2.820709, 2.821448, 1.994958], [2.820709, 2.821448, 9.974791], [2.820709, 2.821448, 17.954624], [1.410542, 1.410984, 3.990439], [1.410542, 1.410984, 11.970272], [1.410542, 1.410984, 19.950105], [4.232042, 1.410516, 3.989395], [4.232042, 1.410516, 11.969228], [4.232042, 1.410516, 19.949061], [1.410958, 4.232484, 3.990439], [1.410958, 4.232484, 11.970272], [1.410958, 4.232484, 19.950105], [4.232458, 4.232016, 3.989395], [4.232458, 4.232016, 11.969228], [4.232458, 4.232016, 19.949061], [-0.000791, 5.2e-05, 5.984875], [-0.000791, 5.2e-05, 13.964708], [2.822291, 2.821552, 5.984875], [2.822291, 2.821552, 13.964708], [2.822291, 2.821552, 21.944541], [-0.0, -0.0, -0.0], [-0.0, -0.0, 7.979833], [-0.0, -0.0, 15.959666], [2.8215, 2.8215, 7.979833], [2.8215, 2.8215, 15.959666], [-0.0, -0.0, 3.989917], [-0.0, -0.0, 11.96975], [-0.0, -0.0, 19.949583], [2.8215, 2.8215, 3.989917], [2.8215, 2.8215, 11.96975], [2.8215, 2.8215, 19.949583], [2.821659, -0.000217, 1.994958], [2.821659, -0.000217, 9.974791], [2.821659, -0.000217, 17.954624], [-0.000159, 2.821283, 1.994958], [-0.000159, 2.821283, 9.974791], [-0.000159, 2.821283, 17.954624], [2.821341, 0.000217, 5.984875], [2.821341, 0.000217, 13.964708], [0.000159, 2.821717, 5.984875], [0.000159, 2.821717, 13.964708], [0.000159, 2.821717, 21.944541], [1.067933, 1.746862, 23.936517], [1.038434, 1.731374, 32.114508], [1.008935, 1.715886, 40.292499], [3.875484, 1.06338, 24.117019], [3.845985, 1.047892, 32.29501], [3.816486, 1.032404, 40.473001], [3.882859, 1.067252, 0.127981], [1.752767, 4.571876, 23.861057], [1.723268, 4.556388, 32.039048], [1.693769, 4.5409, 40.217039], [4.560317, 3.888394, 24.041559], [4.530818, 3.872906, 32.21955], [4.501319, 3.857418, 40.397541], [4.567692, 3.892266, 0.052521], [0.145806, 5.565859, 26.041971], [0.116307, 5.550371, 34.219962], [0.086808, 5.534883, 42.397953], [2.637287, 2.882434, 26.11939], [2.607788, 2.866946, 34.297381], [2.578289, 2.851458, 42.475372], [1.517427, 1.395524, 28.132533], [1.487928, 1.380036, 36.310524], [1.458429, 1.364548, 44.488515], [4.162639, 1.476088, 27.938102], [4.13314, 1.4606, 36.116093], [4.103641, 1.445112, 44.294084], [1.436112, 4.14368, 28.217965], [1.406613, 4.128192, 36.395956], [1.377114, 4.112704, 44.573947], [4.081324, 4.224244, 28.023534], [4.051825, 4.208756, 36.201525], [4.022326, 4.193268, 44.379516], [5.482444, 0.069397, 21.936105], [5.452945, 0.053909, 30.114096], [5.423446, 0.038421, 38.292087], [5.393947, 0.022933, 46.470078], [2.961464, 2.737334, 30.036677], [2.931965, 2.721846, 38.214668], [2.902466, 2.706358, 46.392659], [-0.007375, -0.003872, 23.989038], [-0.036874, -0.01936, 32.167029], [-0.066373, -0.034848, 40.34502], [2.814125, 2.817628, 23.989038], [2.784626, 2.80214, 32.167029], [2.755127, 2.786652, 40.34502], [2.8215, 2.8215, -0.0], [-0.022124, -0.011616, 28.078034], [-0.051623, -0.027104, 36.256025], [-0.081122, -0.042592, 44.434016], [2.799376, 2.809884, 28.078034], [2.769877, 2.794396, 36.256025], [2.740378, 2.778908, 44.434016], [2.791091, 5.614334, 26.132708], [2.761592, 5.598846, 34.310699], [2.732093, 5.583358, 42.48869], [0.052521, 2.820739, 26.084407], [0.023022, 2.805251, 34.262398], [-0.006477, 2.789763, 42.440389], [2.837159, 0.020922, 21.845368], [2.80766, 0.005434, 30.023359], [2.778161, -0.010054, 38.20135], [2.748662, -0.025542, 46.379341], [5.54623, 2.799029, 30.07166], [5.516731, 2.783541, 38.249651], [5.487232, 2.768053, 46.427642]]}, "structure_after_relaxing_A": {"symbols": ["O", "O", "O", "O", "O", "O", "O", "O", "O", "O", "O", "O", "O", "O", "O", "O", "O", "O", "O", "O", "O", "O", "O", "O", "O", "O", "O", "O", "O", "O", "O", "O", "O", "Ta", "Ta", "Ta", "Ta", "Ta", "Ta", "Ta", "Ta", "Ta", "Ta", "Ta", "K", "K", "K", "K", "K", "K", "K", "K", "K", "K", "K", "O", "O", "O", "O", "O", "O", "O", "O", "O", "O", "O", "O", "O", "O", "O", "O", "O", "O", "O", "O", "O", "O", "O", "O", "O", "O", "O", "O", "O", "O", "O", "O", "O", "O", "O", "O", "O", "O", "O", "Hf", "Hf", "Hf", "Hf", "Hf", "Hf", "Hf", "Hf", "Hf", "Hf", "Ge", "Ge", "Ge", "Sr", "Sr", "Sr", "Pb", "Pb", "Pb", "Sr", "Sr", "Sr", "Sr", "Pb", "Pb", "Pb"], "cell": [[5.643, 0.0, 0.0], [0.0, 5.643, 0.0], [-0.095872, -0.050336, 48.523012]], "positions": [[1.163651, 1.441359, 48.348095], [1.410542, 1.410984, 7.979311], [1.407025, 1.411308, 15.956013], [4.232042, 1.410516, 7.980355], [4.230854, 1.411117, 15.960881], [1.431188, 4.35902, 48.32775], [1.410958, 4.232484, 7.979311], [1.408159, 4.233457, 15.951578], [4.232458, 4.232016, 7.980355], [4.231108, 4.232309, 15.958041], [0.024961, -0.007353, 1.973291], [0.000791, -5.2e-05, 9.974791], [0.003321, -0.007184, 17.944173], [2.798978, 2.825196, 2.017693], [2.820709, 2.821448, 9.974791], [2.806575, 2.827079, 17.947306], [1.409719, 1.400512, 3.995045], [1.410542, 1.410984, 11.970272], [1.436891, 1.378347, 19.971411], [4.239246, 1.405397, 3.97937], [4.232042, 1.410516, 11.969228], [4.223224, 1.409139, 19.926073], [1.404124, 4.230403, 3.998957], [1.410958, 4.232484, 11.970272], [1.410833, 4.240038, 19.981402], [4.235228, 4.234978, 3.983157], [4.232458, 4.232016, 11.969228], [4.189715, 4.268435, 19.959865], [-0.003905, -0.00033, 5.98439], [-0.000791, 5.2e-05, 13.964708], [2.825094, 2.819225, 5.992534], [2.822291, 2.821552, 13.964708], [2.845752, 2.783512, 21.904573], [-0.007506, 0.00908, 0.009303], [0.0, 0.0, 7.979833], [0.003773, -0.001167, 15.946746], [2.8215, 2.8215, 7.979833], [2.824125, 2.821253, 15.958213], [-0.002388, 0.002036, 4.006896], [0.0, 0.0, 11.96975], [0.014487, 0.006957, 19.935928], [2.815346, 2.824519, 3.965858], [2.8215, 2.8215, 11.96975], [2.840226, 2.8262, 19.962335], [2.819673, -0.002766, 1.998058], [2.821659, -0.000217, 9.974791], [2.824959, 0.001174, 17.924819], [-0.005593, 2.817994, 1.992997], [-0.000159, 2.821283, 9.974791], [0.004041, 2.822841, 17.940391], [2.821114, 0.000146, 5.985223], [2.821341, 0.000217, 13.964708], [-0.001829, 2.82144, 5.985107], [0.000159, 2.821717, 13.964708], [0.009157, 2.835066, 21.975916], [1.122505, 1.692027, 24.084294], [1.038434, 1.731374, 32.114508], [1.011915, 1.71497, 40.303218], [3.900885, 1.086891, 24.045657], [3.845985, 1.047892, 32.29501], [3.813782, 1.031424, 40.468527], [4.112494, 1.219023, -0.090079], [1.738096, 4.555749, 23.892986], [1.723268, 4.556388, 32.039048], [1.692519, 4.541317, 40.227165], [4.49942, 3.955035, 24.128439], [4.530818, 3.872906, 32.21955], [4.504088, 3.856559, 40.38869], [4.412571, 4.112793, -0.106907], [0.115739, 5.563031, 26.055262], [0.116307, 5.550371, 34.219962], [0.062947, 5.511893, 42.400714], [2.676038, 2.881826, 26.166882], [2.607788, 2.866946, 34.297381], [2.59834, 2.852227, 42.474632], [1.525256, 1.392543, 28.141833], [1.487928, 1.380036, 36.310524], [1.462557, 1.355382, 44.469307], [4.171922, 1.483646, 27.963467], [4.13314, 1.4606, 36.116093], [4.108711, 1.45481, 44.324081], [1.435975, 4.143495, 28.226309], [1.406613, 4.128192, 36.395956], [1.351938, 4.100306, 44.542309], [4.078233, 4.23419, 28.060406], [4.051825, 4.208756, 36.201525], [4.019229, 4.201895, 44.387768], [5.581721, 0.016391, 21.882808], [5.461245, 0.062697, 30.122213], [5.423446, 0.038421, 38.292087], [5.456148, -0.062021, 46.483548], [2.949801, 2.73541, 30.048019], [2.931965, 2.721846, 38.214668], [2.865182, 2.745917, 46.34133], [0.003783, -0.003953, 24.007616], [-0.036874, -0.01936, 32.167029], [-0.06864, -0.028224, 40.344795], [2.813431, 2.824532, 24.085115], [2.784626, 2.80214, 32.167029], [2.75712, 2.788325, 40.339687], [2.814989, 2.825047, -0.063098], [-0.018597, -0.010647, 28.088352], [-0.051623, -0.027104, 36.256025], [-0.085214, -0.016291, 44.438984], [2.803432, 2.812969, 28.10615], [2.769877, 2.794396, 36.256025], [2.731641, 2.787745, 44.423797], [2.800004, 5.626832, 26.132366], [2.761592, 5.598846, 34.310699], [2.729366, 5.59064, 42.487897], [0.033667, 2.826451, 26.093511], [0.023022, 2.805251, 34.262398], [-0.009024, 2.828653, 42.432336], [2.846567, 0.021454, 21.97093], [2.811919, 0.004825, 30.027807], [2.778161, -0.010054, 38.20135], [2.725357, -0.02722, 46.40435], [5.557605, 2.794858, 30.069608], [5.516731, 2.783541, 38.249651], [5.471515, 2.848003, 46.376122]]}}, "run_times": ["r²SCAN relaxation of a strained layer in the DFT code, 4 runs (20 atoms): 20 to 153 s each on 16 vCPUs (AMD EPYC, Intel Xeon).", "r²SCAN bands and permittivity of a strained layer in the DFT code, 2 runs (20 atoms): 50 to 197 s each on 16 vCPUs (AMD EPYC).", "r²SCAN, HSE06, dielectric-dependent hybrid and spin–orbit levels of a strained layer in the DFT code, 2 runs (20 atoms): 105 to 225 s each on 16 vCPUs (AMD EPYC).", "r²SCAN relaxation of the superlattice (120 atoms): 214 s on 16 vCPUs (AMD EPYC)."]}